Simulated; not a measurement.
{"material": "amorphous SiO₂/largely crystalline HfO₂ with an oxide layer of 75% Gd and 25% Ca", "family": "dipole layers between amorphous silica and largely crystalline hafnia", "design": {"dopant": "Gd", "codopant": "Ca", "share": 25}, "added_cations_1e14_per_cm2": {"Ca": 1.81, "Gd": 5.44}, "method": "Learned potentials made this structure. NEP89 quenched the two films, and PET-MAD relaxed them, and then, with every mass set to 25 u, melted the middle of the stack at 5000 K, held it at 3200 K for 4.5 ps, cooled it to 1400 K in 9 ps and then to 100 K, and relaxed it. r²SCAN in VASP at 420 eV (PAW, Γ point, dipole correction) then relaxed it for up to 12 steps, towards 0.12 eV/Å. Atoms tagged 0 stayed where the potentials put them, and those tagged 2 moved as one body. A threshold shift is the vacuum step of a blank, which is the same stack with a layer of HfO₂, less this stack's. The learned potential is poor for open 4f shells, so it melted Y in place of Gd, and only the DFT relaxation tells the two apart. There Gd is trivalent, with its 4f electrons held in the core, so their levels are left out of the gap. Our DFT code has no PAW file of Eu, Gd or Yb with 4f in the core, so VASP calculated these cells. The undoped ones are our DFT code's.", "check_against_measurements": "This method missed its check: for six elements, differences between mean shifts were 0.32 V off, where 0.25 was allowed and predicting no change gives 0.44. That supports a large change's direction, and not its size. The other quantities are unchecked. No measured shift was compared for Ca. Measured with Gd alone, in other stacks: about −0.35 V from a cap of unknown dose, though +0.11 V without the gate's silicon overlayer (Caraveo-Frescas et al., Applied Physics Letters, 2012).", "limits": "There is no silicon channel, gate metal or fixed charge, and the layer was put at the interface by hand. The potentials have no explicit long-range electrostatics. PET-MAD's energies favour large dipoles more than r²SCAN's do, so it probably exaggerates differences between layers. The slab's free faces can set its gap. The melt's height is fixed by an assumed volume for each oxide, which the added thickness mostly repeats.", "note": "This is one small glass. Its step scatters from glass to glass by 0.6 to 1.2 V, depending on the layer, so only the mean of many is a prediction. A state's shares are of its weight inside VASP's PAW spheres, and another division would give other shares.", "zero_of_the_shifts": "The blank only adds HfO₂ to HfO₂, which should shift nothing, yet its vacuum step lies 0.26 ± 0.05 V from that of the stack with no layer, for an unknown cause. So the zero of these shifts is unsure by about that much, and those from the blank were mostly more negative than the measured ones.", "threshold_shift_of_all_cells_V": {"mean": -0.67, "standard_error": 0.079, "cells": 127, "mean_from_the_stack_with_no_layer": -0.409}, "r2SCAN": {"vacuum_step_hafnia_less_silica_eV": -0.76, "slab_gap_eV": 4.387, "highest_filled_state_shares": {"O": 0.86, "Si": 0.0, "Hf": 0.01, "Gd": 0.12, "Ca": 0.01}, "lowest_empty_state_shares": {"O": 0.13, "Si": 0.0, "Hf": 0.87, "Gd": 0.0, "Ca": 0.0}, "threshold_shift_V": -1.062, "largest_force_left_eV_per_angstrom": 0.142, "dopants": {"Ca": {"effective_coordination_number": 5.41, "oxygen_bond_angstrom": 2.339, "share_of_its_oxygens_on_Si": 0.18, "share_of_its_oxygens_on_Hf": 0.73}, "Gd": {"effective_coordination_number": 4.76, "oxygen_bond_angstrom": 2.262, "share_of_its_oxygens_on_Si": 0.52, "share_of_its_oxygens_on_Hf": 0.48}}, "Si_O_Si_bridges": 42, "oxygens_on_one_Si": 12, "O_O_bonds": 0}, "structure_from_the_learned_potentials": {"cell_angstrom": [10.5, 10.5, 29.0], "elements": "O O Si O O O O O O Si Si Si Si O O Si O Si O O O Si Si O O Si O O Si O O O O Si O Si Si O O Si O O O O O O O O Si O O O Si O O O O Si Si Si Si O Si Si O O O O O Si O O Hf O O Hf O Hf Hf O O O Hf Hf O O Hf O Hf O Hf O O O Hf O Hf O O O O O Hf O O O O O O O O O O O O O O O O Hf O O Hf Hf O O O Hf O O Hf Hf O O O Hf O O Hf Hf O Hf Hf Hf Gd O O O O O O O Gd Ca Gd Gd O O Gd Gd O Ca O", "tags": "1100100101001000111011101110101010011110011010010110010101100001001110102121212121212111222222121111122122221112111121111112112222112222122121221111111111111111111", "positions_angstrom": [[9.675, 6.07, 13.51], [4.546, 8.335, 9.893], [0.344, 5.976, 6.171], [9.718, 9.804, 5.359], [4.553, 2.628, 10.413], [4.152, 6.838, 7.857], [7.251, 0.693, 5.243], [9.048, 4.403, 11.296], [0.529, 8.757, 7.478], [7.373, 9.863, 11.301], [0.458, 9.596, 8.85], [3.5, 6.407, 6.43], [6.119, 5.565, 12.944], [6.832, 5.11, 6.721], [0.654, 3.058, 7.902], [5.507, 4.121, 6.589], [7.071, 10.237, 9.751], [9.779, 8.227, 11.109], [8.01, 5.704, 9.12], [6.113, 8.684, 7.863], [3.041, 1.64, 8.279], [5.14, 3.956, 9.695], [7.726, 4.983, 10.555], [4.323, 5.068, 5.974], [0.356, 8.887, 12.156], [1.722, 9.675, 11.647], [0.928, 4.528, 12.282], [5.189, 3.599, 8.097], [1.475, 1.945, 8.672], [5.562, 2.706, 5.717], [7.109, 5.97, 11.717], [8.28, 10.356, 7.447], [7.985, 9.857, 14.33], [6.818, 10.139, 8.13], [4.544, 0.043, 5.327], [3.437, 1.658, 9.894], [4.661, 3.157, 13.714], [5.857, 9.551, 11.916], [9.694, 9.003, 9.686], [5.759, 1.071, 5.88], [3.595, 9.379, 7.478], [4.8, 6.459, 12.902], [6.686, 3.839, 10.195], [9.48, 6.137, 7.1], [4.977, 1.592, 13.828], [8.721, 3.647, 7.451], [3.735, 7.748, 5.468], [1.639, 9.425, 10.006], [0.486, 8.895, 5.844], [1.889, 2.211, 10.244], [10.197, 6.671, 11.017], [1.92, 6.02, 6.648], [4.563, 8.34, 8.282], [10.27, 0.753, 14.113], [1.916, 9.595, 5.399], [4.283, 5.176, 10.239], [0.292, 7.362, 5.274], [4.445, 9.393, 11.09], [8.737, 0.644, 13.632], [8.717, 0.44, 5.975], [3.476, 9.358, 5.849], [0.119, 4.393, 5.692], [10.071, 3.192, 6.686], [10.095, 5.385, 12.075], [9.642, 1.796, 5.974], [0.574, 0.648, 8.474], [3.196, 8.92, 12.063], [3.961, 0.254, 10.427], [8.298, 0.494, 12.021], [8.234, 5.179, 7.588], [8.247, 8.475, 11.677], [5.866, 0.78, 7.477], [6.566, 5.898, 22.23], [1.302, 6.327, 17.749], [4.818, 7.012, 21.939], [6.092, 8.534, 17.136], [6.565, 4.525, 23.702], [6.483, 1.651, 18.475], [1.319, 3.234, 23.33], [8.043, 2.937, 19.066], [3.068, 4.525, 23.701], [6.55, 0.258, 20.135], [8.318, 8.485, 23.326], [5.662, 5.277, 16.168], [1.32, 9.74, 21.743], [2.489, 8.368, 16.128], [8.166, 4.852, 19.379], [1.293, 3.396, 18.432], [3.066, 5.898, 22.227], [3.067, 9.775, 23.702], [10.067, 0.652, 22.226], [10.067, 4.528, 23.703], [3.068, 2.084, 23.757], [6.568, 7.334, 23.755], [1.251, 9.949, 19.481], [1.319, 4.489, 21.746], [9.292, 7.457, 17.548], [9.991, 5.589, 20.124], [6.183, 1.951, 16.567], [7.878, 1.857, 14.239], [5.317, 10.311, 18.028], [8.316, 4.49, 21.747], [8.318, 3.234, 23.33], [10.157, 8.647, 19.03], [10.068, 2.086, 23.754], [3.066, 7.334, 23.752], [4.818, 1.763, 21.939], [10.068, 7.337, 23.754], [7.644, 8.275, 18.622], [2.673, 8.557, 19.113], [6.792, 5.839, 14.424], [8.316, 9.739, 21.742], [8.21, 0.476, 18.025], [10.078, 0.559, 20.108], [4.989, 2.853, 19.148], [3.047, 0.392, 20.075], [8.317, 7.014, 21.938], [6.479, 4.874, 17.876], [6.53, 5.702, 20.171], [6.33, 0.816, 15.007], [3.884, 5.117, 17.532], [9.114, 5.545, 17.739], [3.138, 7.223, 17.62], [6.567, 0.649, 22.229], [3.255, 3.45, 13.0], [3.096, 5.66, 20.013], [10.067, 9.778, 23.696], [1.318, 8.484, 23.326], [4.817, 9.736, 21.745], [1.319, 1.766, 21.939], [8.436, 9.823, 19.609], [1.264, 5.088, 19.357], [4.818, 4.487, 21.744], [6.568, 2.084, 23.755], [6.568, 9.775, 23.701], [4.818, 8.482, 23.328], [1.326, 3.968, 15.324], [8.317, 1.765, 21.938], [3.067, 0.649, 22.23], [4.891, 4.765, 19.387], [1.317, 7.014, 21.937], [4.508, 9.564, 19.67], [10.066, 5.9, 22.23], [4.818, 3.233, 23.328], [8.308, 7.663, 14.299], [4.564, 3.845, 15.234], [7.596, 7.457, 16.315], [5.804, 3.973, 12.901], [10.103, 7.95, 15.745], [5.609, 9.483, 15.427], [2.268, 1.38, 15.316], [4.843, 7.086, 16.222], [1.359, 2.392, 13.506], [9.956, 1.97, 18.239], [2.697, 3.078, 16.62], [0.9, 6.081, 15.066], [1.001, 0.334, 17.72], [4.929, 7.783, 18.662], [3.004, 5.435, 12.019], [1.126, 10.11, 15.703], [2.285, 6.671, 13.706], [3.95, 8.083, 14.26], [1.804, 0.581, 12.333]]}, "structure_after_r2SCAN": {"cell_angstrom": [10.5, 10.5, 29.0], "elements": "O O Si O O O O O O Si Si Si Si O O Si O Si O O O Si Si O O Si O O Si O O O O Si O Si Si O O Si O O O O O O O O Si O O O Si O O O O Si Si Si Si O Si Si O O O O O Si O O Hf O O Hf O Hf Hf O O O Hf Hf O O Hf O Hf O Hf O O O Hf O Hf O O O O O Hf O O O O O O O O O O O O O O O O Hf O O Hf Hf O O O Hf O O Hf Hf O O O Hf O O Hf Hf O Hf Hf Hf Gd O O O O O O O Gd Ca Gd Gd O O Gd Gd O Ca O", "tags": "1100100101001000111011101110101010011110011010010110010101100001001110102121212121212111222222121111122122221112111121111112112222112222122121221111111111111111111", "positions_angstrom": [[9.417, 6.087, 13.467], [4.522, 8.327, 9.889], [0.344, 5.976, 6.171], [9.718, 9.804, 5.359], [4.559, 2.587, 10.397], [4.152, 6.838, 7.857], [7.251, 0.693, 5.243], [8.843, 4.446, 11.301], [0.529, 8.757, 7.478], [7.277, 9.921, 11.291], [0.458, 9.596, 8.85], [3.5, 6.407, 6.43], [5.866, 5.602, 12.827], [6.832, 5.11, 6.721], [0.654, 3.058, 7.902], [5.507, 4.121, 6.589], [7.016, 10.264, 9.738], [9.696, 8.252, 11.089], [7.965, 5.748, 9.094], [6.113, 8.684, 7.863], [3.033, 1.64, 8.279], [5.055, 3.947, 9.676], [7.579, 5.069, 10.524], [4.323, 5.068, 5.974], [0.29, 8.874, 12.13], [1.653, 9.66, 11.632], [0.694, 4.515, 12.242], [5.189, 3.599, 8.097], [1.47, 1.945, 8.67], [5.562, 2.706, 5.717], [6.905, 6.069, 11.648], [8.28, 10.356, 7.447], [7.722, 9.943, 14.251], [6.818, 10.139, 8.13], [4.544, 0.043, 5.327], [3.415, 1.647, 9.902], [4.425, 3.193, 13.522], [5.783, 9.555, 11.91], [9.666, 9.033, 9.666], [5.759, 1.071, 5.88], [3.595, 9.379, 7.478], [4.546, 6.496, 12.768], [6.594, 3.898, 10.164], [9.48, 6.137, 7.1], [4.748, 1.623, 13.605], [8.721, 3.647, 7.451], [3.735, 7.748, 5.468], [1.62, 9.383, 9.992], [0.486, 8.895, 5.844], [1.867, 2.207, 10.246], [10.067, 6.684, 10.999], [1.92, 6.02, 6.648], [4.563, 8.34, 8.282], [10.007, 0.86, 14.031], [1.916, 9.595, 5.399], [4.126, 5.135, 10.145], [0.292, 7.362, 5.274], [4.38, 9.375, 11.088], [8.466, 0.76, 13.609], [8.717, 0.44, 5.975], [3.476, 9.358, 5.849], [0.119, 4.393, 5.692], [10.071, 3.192, 6.686], [9.892, 5.412, 12.065], [9.642, 1.796, 5.974], [0.574, 0.648, 8.474], [3.114, 8.903, 12.028], [3.891, 0.231, 10.427], [8.115, 0.614, 11.986], [8.234, 5.179, 7.588], [8.178, 8.554, 11.657], [5.866, 0.78, 7.477], [5.955, 5.97, 21.963], [0.793, 6.355, 17.606], [4.206, 7.083, 21.672], [5.642, 8.567, 17.01], [5.954, 4.597, 23.435], [5.91, 1.678, 18.247], [0.708, 3.306, 23.063], [7.473, 2.923, 18.851], [2.457, 4.597, 23.434], [5.968, 0.326, 19.886], [7.706, 8.556, 23.059], [5.257, 5.322, 15.994], [0.709, 9.812, 21.476], [2.058, 8.265, 15.969], [7.584, 4.841, 19.162], [0.736, 3.418, 18.262], [2.455, 5.97, 21.96], [2.456, 9.847, 23.435], [9.456, 0.723, 21.959], [9.456, 4.6, 23.436], [2.456, 2.156, 23.489], [5.956, 7.406, 23.488], [0.674, 10.015, 19.263], [0.708, 4.561, 21.479], [8.824, 7.425, 17.418], [9.392, 5.671, 19.884], [5.62, 1.976, 16.354], [7.58, 1.936, 14.253], [4.746, 10.35, 17.795], [7.704, 4.561, 21.48], [7.706, 3.306, 23.062], [9.618, 8.718, 18.834], [9.456, 2.158, 23.487], [2.455, 7.406, 23.485], [4.206, 1.835, 21.672], [9.456, 7.409, 23.487], [7.137, 8.245, 18.506], [2.112, 8.638, 18.895], [6.472, 5.856, 14.337], [7.704, 9.811, 21.475], [7.584, 0.448, 17.735], [9.482, 0.629, 19.842], [4.348, 2.871, 18.823], [2.448, 0.476, 19.838], [7.706, 7.086, 21.671], [5.969, 4.836, 17.706], [5.946, 5.719, 19.931], [5.996, 0.822, 14.861], [3.41, 5.17, 17.329], [8.58, 5.504, 17.538], [2.666, 7.218, 17.527], [5.956, 0.72, 21.962], [3.045, 3.498, 12.766], [2.526, 5.714, 19.751], [9.455, 9.849, 23.428], [0.707, 8.556, 23.059], [4.206, 9.808, 21.478], [0.708, 1.838, 21.672], [7.875, 9.863, 19.368], [0.671, 5.092, 19.182], [4.207, 4.559, 21.477], [5.957, 2.156, 23.488], [5.957, 9.847, 23.434], [4.207, 8.554, 23.061], [1.096, 3.956, 15.214], [7.706, 1.837, 21.671], [2.456, 0.721, 21.963], [4.322, 4.771, 19.186], [0.706, 7.086, 21.67], [3.912, 9.647, 19.433], [9.455, 5.972, 21.963], [4.207, 3.305, 23.061], [7.966, 7.702, 14.186], [4.254, 3.892, 15.025], [7.164, 7.518, 16.193], [5.594, 4.012, 12.743], [9.684, 7.926, 15.656], [5.282, 9.492, 15.256], [2.035, 1.359, 15.229], [4.445, 7.121, 16.129], [1.158, 2.45, 13.416], [9.388, 2.014, 17.9], [2.387, 3.014, 16.615], [0.63, 6.102, 15.026], [0.475, 0.391, 17.497], [4.413, 7.864, 18.533], [2.721, 5.513, 11.847], [0.797, 10.112, 15.517], [1.986, 6.7, 13.568], [3.64, 8.075, 14.186], [1.69, 0.551, 12.338]]}, "run_times": ["melt and quench of 2 cells with the learned potential PET-MAD, 64 runs (163 atoms): 2,271 to 5,568 s each on 4 vCPUs (AMD EPYC, Intel Xeon).", "r²SCAN relaxation in VASP, 127 runs (163 atoms): 936 to 10,244 s each on 16 vCPUs (AMD EPYC, Intel Xeon).", "HSE06 single point in VASP, 4 runs (163 atoms): 1,462 to 2,427 s each on 16 vCPUs (AMD EPYC, Intel Xeon)."]}